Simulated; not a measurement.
{"formula": "Li7AuN2", "space_group": "Cmmm", "property": "Mössbauer parameters", "of": {"nucleus": "197Au"}, "method": {"name": "r²SCAN", "program": "dft", "known_error": "Those of linear gold(I) were 11 to 38% too small, and those of square-planar gold(III) up to 1.9 mm/s off, most of all where the measured one is near zero."}, "notes": ["Spin–orbit coupling is left out, which can move the gradients at and beside Au. In our tests it moved some heavy elements' by next to nothing, and Bi's in Bi₂Se₃ by over half.", "Where the asymmetry is near 1, the signs and Vzz's axis say little.", "The line was fitted to shifts from −1.47 to +2.45 mm/s, so one outside that range may be further off.", "The remaining notes are on the crystal's structure and ground state.", "The ground state's two gaps alone don't show whether spin–orbit coupling has inverted the bands."], "caution": "The crystal's structure or ground state is in some doubt; see the notes after the results.", "values": {"sites": {"Au": {"isomer_shift_mm_per_s": null, "quadrupole_splitting_mm_per_s": 0.54, "Vzz_1e21_V_per_m2": 4.56, "asymmetry": 0.86, "Vzz_axis": "along c"}}}, "structure": {"cell": {"a": 6.382, "b": 10.412, "c": 3.836}, "sites": [["Li", "2a", 0, 0, 0], ["Li", "4j", 0, 0.1914, 0.5], ["Li", "8p", 0.1908, 0.3449, 0], ["Au", "2c", 0.5, 0, 0.5], ["N", "4i", 0, 0.188, 0]], "relaxed_in": "r²SCAN", "starting_structure": "a calculated one from the Alexandria database"}, "ground_state": {"method": "r²SCAN", "program": "dft", "energy_above_hull_meV_per_atom": 15, "magnetic_order": "none"}, "notes_on_the_results": {"notes": ["The parameters are for atoms at rest. Velocities are for the γ ray of 77.3 keV. The splitting has the sign of eQVzz, for the ground level's tabulated quadrupole moment Q of +547 mb (Stone, IAEA, INDC(NDS)-0833, 2021).", "At Au the isomer shift comes out as +7.50 mm/s.", "By Löwdin's projections in the DFT code, Au's d orbitals hold 9.91 electrons, and dxy + dx²−y² − (dxz + dyz)/2 − dz² is +0.01, with z along the axis of Vzz. These counts move charge from anions to cations, so they compare only between sites with like neighbours, and to about 0.03 electron. A positive imbalance makes Vzz more positive, but uneven p orbitals, which aren't counted, often outweigh it.", "The isomer shift is against a source in Pt, from the density at the nucleus by a straight line that is fitted to the measured shifts of 12 sites. It misses those by nearly a fifth of their range, so the shift isn't given as a value.", "The remaining notes are on the crystal's structure and ground state.", "In r²SCAN, a gap as narrow as this crystal's is often half the real one, or less."]}, "run_times": {"this_property": ["r²SCAN single point with electric field gradients (10 atoms, 288 k-points): 14 s on 4 vCPUs (Intel Xeon).", "r²SCAN single point (10 atoms, 288 k-points): 12 s on 4 vCPUs (Intel Xeon).", "Together these used 1.7 vCPU-minutes."]}}